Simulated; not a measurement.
{"material": "Fm-3m TaC(100) on Fm-3m HfC(100)", "family": "joints between two conductors", "design": {"substrate": "HfC", "film": "TaC", "fit": 1}, "method": "One abrupt interface between two stoichiometric slabs in vacuum, at 0 K, with the film strained to the substrate. Indices are on the axes of each space group's standard setting. Each crystal was relaxed beforehand in r²SCAN+rVV10 in VASP. The learned potential PET-MAD ranked its faces and endings, and with D3 chose the arrangement, and but for magnetic metals and some other magnets set the film's thinning and inner displacements and each slab's far face, which DFT holds as they are. r²SCAN+rVV10 in our DFT code (PAW, 480 eV, dipole correction) relaxed up to 6 Å on each side of the interface, and the same atoms of each slab alone, for up to three pairs of endings. The values are those of the pair with the highest work of separation less the cost of its two cuts, which is the potential's less what the bare slabs gain in DFT.", "check_against_measurements": {"summary": "The works were compared with published values for 30 pairs. The 6 pairs of solid elements, whose values rest on estimated surface energies, were 0.27 J/m² off (root mean square), but the 24 of a metal on a carbide, nitride or boride, mostly measured as liquid drops and then raised by 28% (the median by which the solid metals' calculated surface energies exceed their liquids' measured surface tensions), were 1.3 J/m² too high on average, and their differences hardly beat predicting none (1.15 against 1.26 J/m²). The work functions of 41 faces, nearly all of elements, were 0.31 eV off, and 0.11 eV too low on average. Works between other compounds, and the distance, are unchecked. About a fifth of the library was added after this comparison: most of its magnets, ordered alloys and semimetals, every crystal of over 24 atoms, and those with Pr, Nd or a noble gas.", "properties": {"work of separation": {"bar": "missed, with an error in a change of 1.18 J/m², against a bar of 0.45 and 1.44 for predicting no change", "least_change_taken_as_resolved": "1.45 J/m²"}, "contact potential": {"bar": "missed, with an error in a change of 0.41 eV, against a bar of 0.30 and 0.82 for predicting no change", "least_change_taken_as_resolved": "0.45 eV"}}}, "warnings": ["Nothing tests how far the two crystals would react in time, or whether this interface could be grown. Other faces, endings or oxygen contents can give very different values."], "substrate": {"formula": "HfC", "space_group": "Fm-3m", "lattice_lengths_A": [4.632, 4.632, 4.632], "face": "(100)", "cells_in_the_ending": 1, "outer_planes_before_relaxing": "HfC, HfC at 2.3 Å", "on_the_relaxed_bare_face": "each element's outermost atom lies at a depth of 0.0 Å for C and 0.1 Å for Hf", "bare_work_function_eV": 4.16}, "film": {"formula": "TaC", "space_group": "Fm-3m", "lattice_lengths_A": [4.455, 4.455, 4.455], "face": "(100)", "cells_in_the_ending": 1, "outer_planes_before_relaxing": "TaC, TaC at 2.2 Å", "on_the_relaxed_bare_face": "each element's outermost atom lies at a depth of 0.0 Å for C and 0.2 Å for Ta", "note": "The lattice lengths are the unstrained crystal's, and the bare levels the strained film's.", "bare_work_function_eV": 3.74}, "fit": "1 cell of TaC(100) on 1 of HfC(100), with [01-1] along [011], in 10.7 Å² and 22 atoms; the film is strained by +4.0% and +4.0% in the plane and −1.0% along its normal", "values": {"work_of_separation_J_per_m2": 4.51, "shortest_distance_across_A": 2.22, "contact_potential_eV": -0.42}, "standard_errors": {}, "definitions": {"work_of_separation_J_per_m2": "The energy to part the interface into two relaxed slabs, with the film still strained.", "shortest_distance_across_A": "The shortest distance between an atom of the substrate and one of the film.", "contact_potential_eV": "The film's work function less the substrate's, on the bare faces that join."}, "search": ["the learned potential PET-MAD, with D3's dispersion, relaxed 32 placings, and has a work of separation of 4.35 J/m² for this one", "HfC ends, before relaxing and in one cell of its face, in HfC, HfC at 2.3 Å", "TaC ends, before relaxing and in one cell of its face, in TaC, TaC at 2.2 Å"], "other_endings": [], "bonding": "shortest distance across 2.22 Å (Ta–C, the film's atom first); contacts within 1.17 times their covalent radii and 0.7 Å of both atoms' shortest: Ta–C 9.3 per nm² at 2.22 Å, C–Hf 9.3 per nm² at 2.27 Å", "structure": {"cell_A": [[3.275, 0.0, 0.0], [0.0, 3.275, 0.0], [0.0, 0.0, 35.84]], "symbols": "Hf C Hf C Hf C Hf C Hf C Ta C Ta C Ta C Ta C Ta C Ta C", "substrate_atoms": 10, "positions_from_the_learned_potential_A": [[3.27, 3.28, 6.73], [1.64, 1.63, 6.65], [1.64, 1.64, 8.99], [3.27, 3.27, 8.93], [0.0, 0.0, 11.27], [1.64, 1.64, 11.27], [1.64, 1.64, 13.57], [0.0, 3.27, 13.57], [0.0, 0.0, 15.86], [1.64, 1.64, 15.9], [0.01, 0.0, 28.99], [1.64, 1.64, 29.19], [1.64, 1.64, 26.89], [0.0, 3.27, 26.95], [0.0, 3.27, 24.73], [1.64, 1.64, 24.73], [1.64, 1.64, 22.53], [3.27, 3.27, 22.54], [0.0, 3.27, 20.34], [1.64, 1.64, 20.32], [1.64, 1.64, 18.11], [0.0, 0.0, 18.14]], "relaxed_positions_A": [[3.27, 3.28, 6.73], [1.64, 1.63, 6.65], [1.64, 1.64, 8.99], [3.27, 3.27, 8.93], [0.0, 0.0, 11.27], [1.64, 1.64, 11.27], [1.64, 1.64, 13.58], [0.0, 3.28, 13.58], [0.0, -0.0, 15.88], [1.64, 1.64, 15.92], [0.01, 0.0, 28.98], [1.64, 1.64, 29.18], [1.64, 1.64, 26.88], [0.0, 3.28, 26.94], [0.0, 3.28, 24.72], [1.64, 1.64, 24.72], [1.64, 1.64, 22.53], [3.28, 3.28, 22.53], [0.0, 3.28, 20.34], [1.64, 1.64, 20.34], [1.64, 1.64, 18.14], [0.0, 0.0, 18.15]], "largest_force_eV_per_A": 0.01}, "run_times": ["structure search with the learned potential PET-MAD and D3 (22 atoms): 73 s on 16 vCPUs (AMD EPYC).", "r²SCAN+rVV10 relaxation of a slab in our DFT code, 3 runs (10 to 22 atoms): 27 to 40 s each on 16 vCPUs (AMD EPYC, Intel Xeon).", "r²SCAN+rVV10 single point of a slab in our DFT code, 3 runs (10 to 22 atoms): 6 to 38 s each on 16 vCPUs (AMD EPYC, Intel Xeon)."]}